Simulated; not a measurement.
{"formula": "Ag3InTiSe4", "space_group": "P-43m", "property": "effective masses", "method": {"name": "r²SCAN+rVV10 without spin–orbit coupling or phonons, as the bare bands' conductivity masses, averaged over each edge's carriers at 300 K", "program": "The DFT code and BoltzTraP2 26.3.1", "known_error": "In our tests against HSE06 with spin–orbit coupling, r²SCAN's mean masses were 8% off for the electrons of 12 semiconductors and 13% off for the holes of nine, which were mostly too light."}, "notes": ["The distance to the next band is the least at one k-point, among the states within 0.1 eV of the edge.", "Spin–orbit coupling on its heavy atoms can change the masses markedly.", "The remaining notes are on the crystal's structure and ground state.", "r²SCAN+rVV10 puts Cu's and Ag's filled d levels too high, so such a compound's gap is typically 0.6 to 1.1 eV too narrow, and can close."], "values": {"electron_mass_mₑ": 1.2, "electron_density_of_states_mass_mₑ": 2.6, "effective_density_of_conduction_states_at_300_K_per_cm3": 1e+20, "conduction_bottom_at": "X", "distance_to_the_next_conduction_band_eV": 0.37, "hole_mass_mₑ": 0.75, "hole_density_of_states_mass_mₑ": 1.9, "effective_density_of_valence_states_at_300_K_per_cm3": 6.8e+19, "valence_top_at": "R", "distance_to_the_next_valence_band_eV": 0.0}, "structure": {"cell": {"a": 6.29}, "sites": [["Ag", "3c", 0, 0.5, 0.5], ["In", "1a", 0, 0, 0], ["Ti", "1b", 0.5, 0.5, 0.5], ["Se", "4e", 0.2763, 0.2763, 0.2763]], "relaxed_in": "r²SCAN+rVV10", "starting_structure": "a calculated one from the Open Quantum Materials Database"}, "ground_state": {"method": "r²SCAN+rVV10", "program": "dft", "energy_above_hull_meV_per_atom": 162, "magnetic_order": "none"}, "notes_on_the_results": {"notes": ["Three bands meet at the valence top, to within 5 meV."]}, "run_times": {"this_property": ["r²SCAN+rVV10 single point with band energies, 2 runs (9 atoms, 54 k-points): 13 s (bands at 19 k-points) and 20 s (bands at 51 k-points) on 4 vCPUs (AMD EPYC).", "r²SCAN+rVV10 single point with band energies, 4 runs (9 atoms, 54 k-points): from 8 s (bands at 106 k-points) to 24 s (bands at 320 k-points) on 16 vCPUs (AMD EPYC), summing to 64 s.", "BoltzTraP2, band interpolation and Boltzmann transport (9 atoms, 5 bands, 326 irreducible k-points): 9 s on 4 vCPUs (AMD EPYC).", "Together these used 20 vCPU-minutes."]}}